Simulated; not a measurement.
{"formula": "Ag2BeSnSe4", "space_group": "I-42m", "property": "point defect", "of": {"defect": "Eu on Ag's site"}, "method": {"name": "HSE06 supercell at one k-point, with the atoms held where r²SCAN+rVV10 left them after a search in PBEsol, and corrected for its size", "program": "VASP 6.6.1, with our DFT code for the band gap and the permittivities, and pydefect 0.10.1 for the correction", "known_error": "Levels of a 4f shell weren't checked against measurement, but in r²SCAN Eu's lay 1.1 and 2.9 eV nearer the valence band, in two crystals, than an empirical model of spectra puts them."}, "notes": ["Each charge's spin was set by Hund's rule.", "The remaining notes are on the crystal's structure and ground state.", "The ground state's two gaps alone don't show whether spin–orbit coupling has inverted the bands.", "r²SCAN+rVV10 puts Cu's and Ag's filled d levels too high, so such a compound's gap is typically 0.6 to 1.1 eV too narrow, and can close."], "caution": "Some of these results are doubtful; see the notes after them.", "values": {"stable_charges": null, "transition_levels": null}, "structure": {"cell": {"a": 5.52, "c": 12.643}, "sites": [["Ag", "4d", 0, 0.5, 0.25], ["Be", "2a", 0, 0, 0], ["Sn", "2b", 0, 0, 0.5], ["Se", "8i", 0.2254, 0.2254, 0.1116]], "relaxed_in": "r²SCAN+rVV10", "starting_structure": "a calculated one, made by putting other elements into a structure from the Materials Project or the Crystallography Open Database and relaxing it with the learned potential PET-OMat"}, "ground_state": {"method": "r²SCAN+rVV10", "program": "our DFT code", "energy_above_hull_meV_per_atom": 54, "magnetic_order": "none"}, "notes_on_the_results": {"notes": ["Charges from +2 to −2 were calculated, in a supercell of 48 atoms whose images lie 10.8 Å apart. There, at one mean-value k-point, away from Γ, VASP relaxed 17 defect structures with PBEsol, and then, with r²SCAN+rVV10, the best at each charge that the defect held. A relaxation stops, often at its first step in the second functional, once it is predicted to gain under 4 meV more in the first or 8 meV in the second, and that gain is counted. One that runs out of steps may have up to 50 meV left. The size correction (after Kumagai and Oba) uses a static permittivity of 9.5 to 12.0 by axis, from our DFT code's perturbation theory with r²SCAN. That functional gives this crystal a direct gap of only 0.19 eV, so the permittivity is a rough one, from a coarse k-mesh that avoids the points of high symmetry.", "VASP then ran HSE06 on four of the defect's structures and on the perfect cell, with the atoms held. Those are the states that were stable in r²SCAN or might become so, with any other spin that lay lowest in PBEsol but that neither of the two could hold, and the hybrid hasn't tested any other charge. The valence-band top is the perfect cell's highest level, moved by r²SCAN's step from its k-point to the true top, and the gap of 0.7 eV is HSE06's by our DFT code. These values leave out spin–orbit coupling, which narrows the ground state's gap by 0.06 eV.", "Its levels in HSE06 aren't settled, since not every run finished soundly.", "Counting from the valence-band top, the study from r²SCAN+rVV10's energies, in the same gap, has (+1/0) not settled.", "These further numbers aren't settled. By HSE06's own states, at +1 and 0, the charge is +1 throughout the gap."]}, "run_times": {"this_property": ["Our DFT code, r²SCAN single point, 2 runs (8 atoms): 7 s (75 k-points) and 14 s (200 k-points) on 4 vCPUs (AMD EPYC).", "Our DFT code, r²SCAN single point with band energies, 3 runs (8 atoms, 147 k-points): from 9 s (bands at 3 k-points) to 18 s (bands at 70 k-points) on 4 vCPUs (AMD EPYC), summing to 37 s.", "Our DFT code, HSE06 single point with band energies, 2 runs (8 atoms, 75 k-points): 51 s (bands at 1 k-point) and 80 s (bands at 3 k-points) on 16 vCPUs (AMD EPYC).", "Our DFT code, HSE06 single point (8 atoms, 75 k-points): 19 s on 16 vCPUs (AMD EPYC).", "Our DFT code, r²SCAN single point with band energies (8 atoms, 147 k-points, bands at 4 k-points): 10 s on 4 vCPUs (Intel Xeon 6975P-C).", "Our DFT code, r²SCAN DFPT permittivity and Born charges with their ground state (8 atoms, 75 k-points): 32 min on 4 vCPUs (Intel Xeon Platinum 8124M).", "Our DFT code, r²SCAN DFPT Γ-point phonons with their ground state (8 atoms, 75 k-points): 54 min on 4 vCPUs (Intel Xeon 6975P-C).", "pydefect, finite-size charge corrections, 16 runs: 2 to 3 s each on 4 vCPUs (AMD EPYC), summing to 33 s.", "Its runs, timed or not, include those on the perfect crystal, and the semilocal search for the defect's structures."]}}